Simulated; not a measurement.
{"formula": "La3Ir3Zn2", "space_group": "Cmcm", "property": "orbital make-up of the electronic states", "method": {"name": "r²SCAN, with Löwdin's projections of the states", "program": "our DFT code", "known_error": "In our tests on 61 crystals, our DFT code and VASP agreed within 0.05 eV on a centre and 1 point on a share nine times in ten, but another choice of orbitals often changes a share by 10 to 60% of itself, and typically moves a centre by 0.1 eV, or by 0.3 for an early metal's d and 0.7 for a metal's p."}, "notes": ["Our DFT code projects the states on free atoms' orbitals, made orthogonal by Löwdin's method, and our own script averages over energy, so counts and shares are approximate.", "A shell's centre is the mean energy of the middle 80% of its filled states, over all its element's atoms, and its marks are the means around their 10% and 90% points. Its count includes its share of the bonds, so a formally empty shell has one too.", "In our tests against measurement (in arXiv:1505.05245 and arXiv:2007.11150), r²SCAN put the d states of Zn and Cd 1.6 to 3.2 eV too high.", "Energies are from the Fermi level, and states are counted down to −12 eV, or −17 for La 5d and Zn 3d. A shell may have gaps between its marks, so its centre is a mean and needn't be a level. Weight in a distant band can pull a mark far out, and the centre too.", "Densities of states are of both spins, and are converged to about 5%, except beside narrow peaks and in dips. Those at the Fermi level are averaged over about 0.1 eV, so beside a steep edge they take in its tail.", "The rest of the states lies in shells that aren't named, such as most elements' outer s, or in no orbital, as between the atoms. Most metals' empty p shells aren't projected on, so their neighbours' counts and shares take in part of that weight.", "The d shell of La is wide enough to take in part of the neighbours' states, so its weight in the filled states and at the Fermi level can be too high.", "The f shell of La is empty in the free atom, so its count is mixed in from other states, and its weight in the filled states and at the Fermi level depends much on the projection.", "These states are calculated without spin–orbit coupling, which would split Ir 5d."], "values": {"filled_shells": {"La 5d": {"electrons_per_atom": 2.3, "centre_eV": -2.61, "lower_mark_eV": -5.1, "upper_mark_eV": -0.4}, "La 4f": {"electrons_per_atom": 0.2, "centre_eV": -1.95, "lower_mark_eV": -3.6, "upper_mark_eV": -0.4}, "Ir 5d": {"electrons_per_atom": 8.2, "centre_eV": -2.33, "lower_mark_eV": -3.8, "upper_mark_eV": -1.1}, "Zn 3d": {"electrons_per_atom": 9.9, "centre_eV": -7.16, "lower_mark_eV": -7.3, "upper_mark_eV": -6.9}}, "states_at_the_fermi_level_per_eV_per_atom": 0.54, "mean_states_per_eV_per_atom_in_ranges_from_the_fermi_level": {"−1.5 to 0 eV": 0.66, "−0.3 to 0 eV": 0.56, "0 to 0.3 eV": 0.61, "0 to 1.5 eV": 0.75}, "shares_at_the_fermi_level_percent": {"La 5d": 44, "Ir 5d": 28, "La 4f": 5, "Zn 3d": 1, "the rest": 24}, "states_at_the_fermi_level_per_eV_per_atom_of_its_element": {"La 5d": 0.63, "La 4f": 0.066, "Ir 5d": 0.4, "Zn 3d": 0.012}}, "structure": {"cell": {"a": 4.12, "b": 11.947, "c": 14.332}, "sites": [["La", "4c", 0, 0.1544, 0.25], ["La", "8f", 0, 0.425, 0.1122], ["Ir", "4c", 0, 0.8265, 0.25], ["Ir", "8f", 0, 0.1019, 0.0415], ["Zn", "8f", 0, 0.2772, 0.5771]], "relaxed_in": "r²SCAN", "starting_structure": "a calculated one from the Alexandria database"}, "ground_state": {"method": "r²SCAN", "program": "our DFT code", "energy_above_hull_meV_per_atom": 66, "magnetic_order": "none"}, "notes_on_the_results": {"notes": ["Within 1.5 eV of the Fermi level the density of states, per eV and atom and averaged over about 0.1 eV, is highest (1.26) at the lower end of that range. Within 1.5 eV of the Fermi level it is lowest (0.38) at −0.55 eV."]}, "run_times": {"this_property": ["Our DFT code, r²SCAN single point with density of states (16 atoms, 243 k-points, 1,445-point k-mesh for the density of states): 60 s on 16 vCPUs (AMD EPYC)."]}}